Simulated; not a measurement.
{"subject": "A step of wet etching: the Si–Cl bond of SiH₃–Cl, attacked in water by water, helped by HF, with 3 further water molecules", "context": "The molecule can be a dissolved product of etching. The etchant is met in dilute HF. Clusters and etchants are crossed systematically, so this needn't be a workable etch, and one step's rate isn't a film's etch rate.", "cluster_smiles": "[SiH3:1][Cl:2]", "etchant_smiles": "[OH2:3].F", "numbered_atoms": "1 is the centre, 2 leaves it, and 3 or an atom like it attacks. Protons on N, O, S and halogens are free to move, so the names are of the starting forms.", "total_charge": 0, "method": {"search": "A learned potential (OrbMol-v2), with a correction for the solvent that we fitted to DFT, searched at random for the complexes, intermediates and saddles, with protons passing directly or by way of the other molecules. It kept only paths on which the named etchant breaks the named bond, though a water may bind the centre too, and which leave the cluster's other bonds whole. So an attack by another of the molecules, on another bond or on a capping group may be faster. Most of that search ran on a quicker network that we taught to copy the potential, which then refined the lowest. All structures are closed shells, so no path by way of radicals, or of the solid's own electrons and holes, was searched.", "structures_and_vibrations": "B3LYP-D4 in PySCF, in a C-PCM continuum of water with SMD's radii (but at least 2 Å for metals), then converged the lowest candidates, followed each saddle downhill to both its ends by relaxations in short steps, and gave the vibrations, by differences of its forces. Its basis is def2-SVP on H to F, and def2-TZVP on heavier atoms without the main groups' f functions, with diffuse functions on N, chalcogens and halogens. Every structure, vibration and energy here is from DFT or beyond. ", "energies": "Final energies are single points by PySCF, in the def2-TZVPD basis with density fitting, in SMD's continuum of water at 25 °C, with SMD18's radii for Br and I and at least 2 Å for each metal. Elements past Kr have def2's scalar-relativistic core potentials, and there is no other relativity, no spin–orbit coupling and no counterpoise correction. The second continuum is C-PCM, with 1.2 times the van der Waals radii (1.32 Å for H, and at least 2.4 Å for metals) and no surface tensions. The values in a vacuum are on the same structures. There most ions with two or more negative charges don't bind their last electrons, which only the basis holds in. CCSD(T) is a composite estimate of its basis limit in a vacuum, with ωB97M-V's solvation energy added: Hartree–Fock in quadruple zeta, MP2's correlation extrapolated from triple and quadruple zeta (both by PySCF), and Psi4's DLPNO-CCSD(T) less its local MP2 in triple zeta, with its normal cut-offs, but for a tight one on pairs and looser ones on triples. The bases are jun-cc-pV(n+d)Z for H, B to F and Al to Cl, cc-pwCVnZ for the d block, and aug-cc-pwCVnZ less its highest diffuse shell for the heavier p block, with core potentials from Cu on. The d block's outer cores and the heavier p block's d shells are correlated, and other cores are frozen. On 14 small reactions of ours, the local approximation was 0.014 eV (0.6% of their mean size) from canonical CCSD(T) on average, and at most 0.04 eV (3%), and bound every complex a little too weakly.", "charges_and_bond_orders": "Charges, Wiberg's bond orders (both in intrinsic atomic orbitals) and frontier levels are ωB97M-V's in SMD. Atoms are numbered by their lines in that point's own structure, and angles are in degrees.", "free_energies": "A free energy adds to each method's energy the zero-point and thermal terms of a rigid rotor and harmonic oscillator, with Grimme's free-rotor entropy for soft modes, at 1 mol/L. Each state is the lowest arrangement that was found for it, with no symmetry number or entropy of conformers, so values are for one bond. Changes of conformer and of hydrogen bonds, the moves of protons away from an intermediate's centre or within the reactants' and products' complexes, and a metal's uptake of water are all taken to be fast.", "barriers_and_rates": "The barrier is the largest rise in free energy along the path, from the separate reactants, their complex, or any intermediate that is reached before that rise's top. B3LYP-D4, with estimated thermal terms, judges which minima off the path are so reached. But where such a minimum seemed deep enough to raise the barrier, and its way in lay within about 30 kJ/mol of that top, ωB97M-V at 25 °C settles it for all methods. Every method's barrier is along the path that is lowest by ωB97M-V, which needn't be its own lowest. Rates are Eyring's, with no tunnelling or recrossing. The continuum is that of pure water at 25 °C at every temperature, which is a rough stand-in for a hot or concentrated bath, and its own entropy is counted in the energy. Bringing molecules together costs a gas's entropy here, so a barrier from the separate reactants probably grows too fast with temperature, by roughly 15 kJ/mol in 100 K, and these rates give no reliable activation energy."}, "known_errors": "These calculations missed their check against measurements, in every method. On 31 measured rates of molecules in water, ωB97M-V's barriers are 13 kJ/mol (17%) off on average, which is over a hundredfold in rate. It orders 49 of 53 clearly different pairs of molecules' rates rightly, but its differences are about as far off as the measured ones are large. Against 19 etch rates of Si, Ge and their compounds, each taken as one site's barrier, it's 27 kJ/mol (30%) off, and orders only 16 of 21 clear pairs rightly, so it doesn't predict selectivities. Its 22 activation energies are 30 kJ/mol (51%) too low on average. No molecule tested an oxidation, fluoride's attack on Si, or any bond of Si or Ge but Si–O, and nothing tested HfO₂, ZrO₂, a low-k film or any III–V compound but AlN. Water's own path also runs in such a bath, so a barrier above water's doesn't mean that this etchant slows the step. In our own tests, three new searches in place of the one, with an earlier and less thorough way of following them up, moved 102 barriers by 4 kJ/mol (6%) on average, 13 of them by over 10, and by at most 26. Converging and vibrating the structures again in a triple-zeta basis on every atom moved 21 smaller cases' barriers by 1.2 kJ/mol (1.4%) on average, and by at most 4. The forces leave out the grid's response. Adding it, on a finer grid, moved 34 structures' free energies by 0.3 kJ/mol on average (0.4% of a typical barrier), and by at most 3.", "separate_reactants": {"about": "The zero of every level is the cluster alone at 1 mol/L, and the etchant together with its waters at 1 mol/L, each in the continuum.", "cluster": {"centre": "Si1", "centre's_charge": 0.82, "centre's_neighbours": [{"atoms": "Si1–Cl2", "group": "Cl, which leaves", "length_ang": 2.093, "bond_order": 0.86, "charge": -0.38, "hydrogen_bonds_accepted": 0}, {"atoms": "Si1–H3", "group": "H", "length_ang": 1.477, "bond_order": 0.93, "charge": -0.15, "angle_from_the_leaving_atom": 107}, {"atoms": "Si1–H4", "group": "H", "length_ang": 1.477, "bond_order": 0.93, "charge": -0.15, "angle_from_the_leaving_atom": 107}, {"atoms": "Si1–H5", "group": "H", "length_ang": 1.477, "bond_order": 0.93, "charge": -0.15, "angle_from_the_leaving_atom": 107}], "highest_filled_eV": -11.199, "lowest_empty_eV": 0.975}, "etchant_with_its_waters": {"molecules": "HF + 4 H₂O", "highest_filled_eV": -11.544, "imaginary_modes_counted_as_real_per_cm": ["13i"]}}, "mechanism": "associative: the centre takes a new group, and the bond breaks afterwards", "lowest_path_found": [{"point": "the reactants' complex", "molecules": "SiH₃Cl + HF + 4 H₂O", "free_energy_at_25_C_kJ_per_mol": {"ωB97M-V": 24.1, "PBE0-D3(BJ)": 24.5, "r²SCAN-D4": 21.4, "LC-ωPBE-D3(BJ)": 24.9, "CCSD(T)": 29.0, "ωB97M-V in C-PCM": 28.9}, "energy_without_thermal_terms_by_ωB97M-V_kJ_per_mol": -20.5, "centre": "Si1", "centre's_charge": 0.81, "centre's_neighbours": [{"atoms": "Si1–Cl2", "group": "Cl, which leaves", "length_ang": 2.12, "bond_order": 0.81, "charge": -0.41, "hydrogen_bonds_accepted": 0}, {"atoms": "Si1–H8", "group": "H", "length_ang": 1.473, "bond_order": 0.93, "charge": -0.15, "angle_from_the_leaving_atom": 105}, {"atoms": "Si1–H9", "group": "H", "length_ang": 1.474, "bond_order": 0.93, "charge": -0.15, "angle_from_the_leaving_atom": 105}, {"atoms": "Si1–H10", "group": "H", "length_ang": 1.472, "bond_order": 0.93, "charge": -0.15, "angle_from_the_leaving_atom": 105}]}, {"point": "held point 1", "what": "No lower saddle was found for this part, in which Si1–O5 forms. In its place this is the structure relaxed with Si1–O5 held apart, from which DFT falls to the bonded side when it's let go.", "force_left_on_that_bond_eV_per_ang": 0.05, "free_energy_at_25_C_kJ_per_mol": {"ωB97M-V": 28.2, "PBE0-D3(BJ)": 27.3, "r²SCAN-D4": 27.3, "LC-ωPBE-D3(BJ)": 27.5, "CCSD(T)": 30.1, "ωB97M-V in C-PCM": 31.0}, "energy_without_thermal_terms_by_ωB97M-V_kJ_per_mol": -14.8, "centre": "Si1", "centre's_charge": 0.8, "centre's_neighbours": [{"atoms": "Si1–Cl2", "group": "Cl, which leaves", "length_ang": 2.099, "bond_order": 0.85, "charge": -0.38, "hydrogen_bonds_accepted": 0}, {"atoms": "Si1–O5", "group": "OH₂", "length_ang": 3.368, "bond_order": 0, "charge": -0.78, "hydrogen_bonds_accepted": 1, "angle_from_the_leaving_atom": 177}, {"atoms": "Si1–H8", "group": "H", "length_ang": 1.476, "bond_order": 0.93, "charge": -0.15, "angle_from_the_leaving_atom": 107}, {"atoms": "Si1–H9", "group": "H", "length_ang": 1.476, "bond_order": 0.93, "charge": -0.14, "angle_from_the_leaving_atom": 107}, {"atoms": "Si1–H10", "group": "H", "length_ang": 1.474, "bond_order": 0.93, "charge": -0.15, "angle_from_the_leaving_atom": 107}]}, {"point": "intermediate 1", "what": "an adduct", "molecules": "SiH₅OCl + HF + 3 H₂O", "free_energy_at_25_C_kJ_per_mol": {"ωB97M-V": 23.6, "PBE0-D3(BJ)": 23.4, "r²SCAN-D4": 22.9, "LC-ωPBE-D3(BJ)": 25.5, "CCSD(T)": 29.7, "ωB97M-V in C-PCM": 25.2}, "energy_without_thermal_terms_by_ωB97M-V_kJ_per_mol": -29.9, "centre": "Si1", "centre's_charge": 0.85, "centre's_neighbours": [{"atoms": "Si1–Cl2", "group": "Cl, which leaves", "length_ang": 2.292, "bond_order": 0.58, "charge": -0.58, "hydrogen_bonds_accepted": 0}, {"atoms": "Si1–O3", "group": "OH₂", "length_ang": 2.015, "bond_order": 0.33, "charge": -0.72, "hydrogen_bonds_accepted": 0, "angle_from_the_leaving_atom": 178}, {"atoms": "Si1–H8", "group": "H", "length_ang": 1.473, "bond_order": 0.92, "charge": -0.17, "angle_from_the_leaving_atom": 93}, {"atoms": "Si1–H9", "group": "H", "length_ang": 1.472, "bond_order": 0.92, "charge": -0.17, "angle_from_the_leaving_atom": 93}, {"atoms": "Si1–H10", "group": "H", "length_ang": 1.474, "bond_order": 0.92, "charge": -0.17, "angle_from_the_leaving_atom": 93}]}, {"point": "saddle 1", "what": "Between the two ends of its descents, Si1–Cl2 breaks, H12 moves from O3 to F4, H13 moves from F4 to O6, H14 moves from O5 to O3 and H16 moves from O6 to O7.", "unstable_mode_per_cm": "417i", "that_mode_mostly_changes": ["O5–H14", "O3–H14"], "free_energy_at_25_C_kJ_per_mol": {"ωB97M-V": 32.5, "PBE0-D3(BJ)": 27.7, "r²SCAN-D4": 22.9, "LC-ωPBE-D3(BJ)": 32.1, "CCSD(T)": 45.1, "ωB97M-V in C-PCM": 36.0}, "energy_without_thermal_terms_by_ωB97M-V_kJ_per_mol": -12.0, "centre": "Si1", "centre's_charge": 0.93, "centre's_neighbours": [{"atoms": "Si1–Cl2", "group": "Cl, which leaves", "length_ang": 2.703, "bond_order": 0.3, "charge": -0.71, "hydrogen_bonds_accepted": 1}, {"atoms": "Si1–O5", "group": "OH", "length_ang": 1.776, "bond_order": 0.53, "charge": -0.79, "hydrogen_bonds_accepted": 1, "angle_from_the_leaving_atom": 176}, {"atoms": "Si1–H8", "group": "H", "length_ang": 1.473, "bond_order": 0.92, "charge": -0.17, "angle_from_the_leaving_atom": 82}, {"atoms": "Si1–H9", "group": "H", "length_ang": 1.471, "bond_order": 0.93, "charge": -0.16, "angle_from_the_leaving_atom": 82}, {"atoms": "Si1–H10", "group": "H", "length_ang": 1.469, "bond_order": 0.93, "charge": -0.16, "angle_from_the_leaving_atom": 81}], "other_changing_bonds": [{"atoms": "O3–H14", "length_ang": 1.177, "bond_order": 0.44}, {"atoms": "F4–H13", "length_ang": 1.09, "bond_order": 0.46}, {"atoms": "O5–H14", "length_ang": 1.235, "bond_order": 0.39}, {"atoms": "O6–H13", "length_ang": 1.269, "bond_order": 0.36}]}, {"point": "the products' complex", "molecules": "SiH₄O + Cl⁻ + HF + H₃O⁺ + 2 H₂O", "free_energy_at_25_C_kJ_per_mol": {"ωB97M-V": 6.4, "PBE0-D3(BJ)": 0.8, "r²SCAN-D4": -5.9, "LC-ωPBE-D3(BJ)": 9.0, "CCSD(T)": 12.2, "ωB97M-V in C-PCM": 10.1}, "energy_without_thermal_terms_by_ωB97M-V_kJ_per_mol": -46.8, "centre": "Si1", "centre's_charge": 1.03, "centre's_neighbours": [{"atoms": "Si1–Cl2", "group": "Cl, which leaves", "length_ang": 4.142, "bond_order": 0, "charge": -0.72, "hydrogen_bonds_accepted": 3}, {"atoms": "Si1–O7", "group": "OH", "length_ang": 1.67, "bond_order": 0.72, "charge": -0.87, "hydrogen_bonds_accepted": 1}, {"atoms": "Si1–H8", "group": "H", "length_ang": 1.482, "bond_order": 0.92, "charge": -0.17}, {"atoms": "Si1–H9", "group": "H", "length_ang": 1.483, "bond_order": 0.91, "charge": -0.18}, {"atoms": "Si1–H10", "group": "H", "length_ang": 1.479, "bond_order": 0.94, "charge": -0.16}]}], "barrier": {"at_25_C_kJ_per_mol": {"ωB97M-V": 32.5, "PBE0-D3(BJ)": 27.7, "r²SCAN-D4": 27.3, "LC-ωPBE-D3(BJ)": 32.1, "CCSD(T)": 45.1, "ωB97M-V in C-PCM": 36.0}, "range_over_the_methods_kJ_per_mol": 17.8, "that_range_as_percent_of_ωB97M-V's_barrier": 55, "by_ωB97M-V_it_runs": "from the separate reactants to saddle 1", "its_parts_by_ωB97M-V_kJ_per_mol": {"energy_in_a_vacuum": 45.5, "the_continuum": -57.4, "zero_point_energy": -2.6, "thermal_enthalpy": -1.3, "minus_T_times_entropy": 48.3}, "the_same_rise_by_the_structures'_B3LYP-D4_kJ_per_mol": 34.8}, "rates": [{"celsius": 25, "barrier_by_ωB97M-V_kJ_per_mol": 32.5, "log10_of_the_rate_per_second_with_1_mol_per_L_of_etchant": {"ωB97M-V": 7.1, "PBE0-D3(BJ)": 7.9, "r²SCAN-D4": 8.0, "LC-ωPBE-D3(BJ)": 7.2, "CCSD(T)": 4.9, "ωB97M-V in C-PCM": 6.5}, "log10_of_the_dilute_rate_constant_from_the_separate_reactants_by_ωB97M-V_L_per_mol_s": 7.1}, {"celsius": 80, "barrier_by_ωB97M-V_kJ_per_mol": 41.9, "log10_of_the_rate_per_second_with_1_mol_per_L_of_etchant": {"ωB97M-V": 6.7, "PBE0-D3(BJ)": 7.4, "r²SCAN-D4": 7.7, "LC-ωPBE-D3(BJ)": 6.7, "CCSD(T)": 4.8, "ωB97M-V in C-PCM": 6.1}}], "other_minima": [{"point": "intermediate 2", "what": "an adduct", "molecules": "SiH₃ClF⁻ + H₃O⁺ + 3 H₂O", "free_energy_at_25_C_kJ_per_mol": {"ωB97M-V": 6.0, "PBE0-D3(BJ)": 9.1, "r²SCAN-D4": 4.4, "LC-ωPBE-D3(BJ)": 12.2, "CCSD(T)": 14.3, "ωB97M-V in C-PCM": 15.0}, "energy_without_thermal_terms_by_ωB97M-V_kJ_per_mol": -49.6, "centre": "Si1", "centre's_charge": 0.94, "centre's_neighbours": [{"atoms": "Si1–Cl2", "group": "Cl, which leaves", "length_ang": 2.444, "bond_order": 0.46, "charge": -0.67, "hydrogen_bonds_accepted": 0}, {"atoms": "Si1–F4", "group": "F", "length_ang": 1.775, "bond_order": 0.41, "charge": -0.62, "hydrogen_bonds_accepted": 2, "angle_from_the_leaving_atom": 180}, {"atoms": "Si1–H8", "group": "H", "length_ang": 1.474, "bond_order": 0.92, "charge": -0.18, "angle_from_the_leaving_atom": 87}, {"atoms": "Si1–H9", "group": "H", "length_ang": 1.476, "bond_order": 0.91, "charge": -0.19, "angle_from_the_leaving_atom": 87}, {"atoms": "Si1–H10", "group": "H", "length_ang": 1.474, "bond_order": 0.92, "charge": -0.18, "angle_from_the_leaving_atom": 87}], "imaginary_modes_counted_as_real_per_cm": ["60i"]}], "net_reaction": {"about": "That bond's reaction with the neutral reagent, between separate molecules in the continuum with no explicit water, each at 1 mol/L but for water, which is pure. Against eight measured equilibria, ωB97M-V's net reactions are 28 kJ/mol (109%) too favourable for the four in which HF replaces a borate's OH, and 6 (47%) off on average for the rest.", "smiles": "O + [SiH3]Cl >> Cl + O[SiH3]", "free_energy_at_25_C_kJ_per_mol": {"ωB97M-V": 5.7, "PBE0-D3(BJ)": 11.2, "r²SCAN-D4": 5.7, "LC-ωPBE-D3(BJ)": 7.2, "CCSD(T)": 6.6, "ωB97M-V in C-PCM": -0.5}, "energy_without_thermal_terms_by_ωB97M-V_kJ_per_mol": 18.9}, "other_saddles_or_held_points": {"about": "These are the structures' own B3LYP-D4 energies, with no thermal terms, above the reactants' complex. None is on the paths above.", "list": [{"between": ["the reactants' complex", "intermediate 2"], "is_a_saddle": true, "energy_kJ_per_mol": 0.6, "changing_bonds_ang": ["Si–F 2.48", "O–H 1.56", "F–H 1.16", "O–H 1.02", "O–H 1.19"]}, {"between": ["the reactants' complex", "an adduct"], "is_a_saddle": true, "energy_kJ_per_mol": 11.5, "changing_bonds_ang": ["Si–Cl 2.35", "Si–O 1.93", "O–H 1.15", "F–H 1.20", "F–H 1.57", "O–H 1.08", "O–H 1.40"]}, {"between": ["intermediate 2", "a side reaction's product"], "is_a_saddle": false, "energy_kJ_per_mol": 12.1, "changing_bonds_ang": ["Si–Cl 4.13"]}, {"between": ["the products' complex", "an adduct"], "is_a_saddle": false, "energy_kJ_per_mol": 21.9, "changing_bonds_ang": ["Si–Cl 3.73"]}]}, "starts_in_the_search": 10381, "series": ["Si–Cl, with H or SiH₃ on the centre, in which what changes is the number of SiH₃ groups on the centre", "SiH₃–Cl with each etchant"], "structures_ang": {"the separate cluster": ["Si 0.139 -0.053 -0.041", "Cl -1.748 0.661 0.515", "H 0.521 0.638 -1.290", "H 1.072 0.264 1.060", "H 0.016 -1.511 -0.244"], "the reactants' complex": ["Si -1.901 0.094 -1.442", "Cl -2.397 1.071 -3.256", "O 1.464 1.782 1.108", "F -1.235 -1.163 0.875", "O 2.188 0.159 -0.947", "O -0.516 0.563 2.333", "O 1.095 -2.212 -0.120", "H -1.336 -1.200 -1.858", "H -3.178 -0.020 -0.715", "H -0.929 0.989 -0.792", "H 1.739 0.431 -1.762", "H 0.246 1.053 1.887", "H 0.223 -1.927 0.228", "H 1.756 1.208 0.351", "H 1.795 -0.720 -0.718", "H -1.223 1.216 2.459", "H -0.929 -0.383 1.537", "H 0.889 -2.833 -0.835", "H 2.249 1.893 1.666"], "held point 1": ["Si -2.269 -0.041 0.621", "Cl -4.174 0.274 -0.203", "O 0.587 -0.506 -2.397", "F 1.451 1.663 -1.832", "O 0.848 -0.440 1.834", "O 1.275 2.082 0.871", "O 0.984 -2.092 -0.312", "H -2.060 -1.501 0.668", "H -2.284 0.557 1.971", "H -1.303 0.630 -0.268", "H -0.369 -0.450 -2.554", "H 0.700 -1.124 -1.613", "H 1.067 0.734 -2.072", "H 1.030 0.485 1.528", "H 1.495 -0.613 2.534", "H 0.491 2.629 1.032", "H 1.315 1.981 -0.105", "H 0.942 -1.523 0.502", "H 0.274 -2.744 -0.203"], "intermediate 1": ["Si 0.080 -1.261 -2.043", "Cl 0.161 -1.039 -4.322", "O 0.031 -1.538 -0.048", "F -2.239 -0.737 1.078", "O 1.944 -0.107 1.203", "O -1.937 1.619 1.297", "O 0.503 2.141 0.393", "H 1.461 -1.768 -1.968", "H -1.064 -2.185 -2.096", "H -0.167 0.177 -1.837", "H 0.749 -1.059 0.448", "H 1.070 1.386 0.671", "H -0.822 -1.284 0.387", "H 2.842 -0.231 0.855", "H 2.022 -0.232 2.163", "H -2.117 0.299 1.196", "H -1.972 1.898 2.226", "H 0.469 2.080 -0.575", "H -1.012 1.843 0.972"], "saddle 1": ["Si 1.419 -0.295 -1.094", "Cl 0.178 -1.949 -2.833", "O 1.368 0.944 2.379", "F -1.185 0.743 2.251", "O 2.212 0.718 0.131", "O -2.161 0.783 0.104", "O -2.273 -1.611 -0.964", "H 0.496 0.680 -1.697", "H 2.595 -0.672 -1.895", "H 0.875 -1.261 -0.130", "H 1.709 0.213 2.925", "H 0.367 0.851 2.354", "H -1.617 0.754 1.250", "H 1.787 0.836 1.284", "H 2.676 1.524 -0.153", "H -2.191 -0.132 -0.325", "H -1.650 1.350 -0.496", "H -1.527 -1.750 -1.601", "H -3.079 -1.726 -1.490"], "the products' complex": ["Si 1.820 1.987 0.844", "Cl -0.974 1.000 -2.051", "O -2.251 0.588 0.737", "F -1.248 -1.261 1.870", "O -0.389 -2.075 -1.877", "O 0.784 -1.717 0.335", "O 1.426 0.732 -0.184", "H 2.367 3.127 0.070", "H 0.625 2.434 1.600", "H 2.842 1.444 1.764", "H -3.206 0.456 0.614", "H -1.873 0.707 -0.175", "H -0.614 -1.134 -2.086", "H 0.191 -2.370 -2.598", "H 0.336 -1.949 -0.579", "H 1.141 -0.772 0.204", "H 0.031 -1.622 0.991", "H -1.704 -0.460 1.369", "H 0.696 0.885 -0.847"], "intermediate 2": ["Si -0.017 0.006 -2.387", "Cl 1.671 0.563 -4.065", "O -0.462 -2.074 0.868", "F -1.238 -0.396 -1.164", "O 2.315 0.893 1.284", "O -1.668 1.443 0.832", "O 0.036 0.076 2.179", "H -0.754 1.198 -2.844", "H 1.055 0.153 -1.383", "H -0.183 -1.279 -3.090", "H -1.182 -2.619 1.224", "H -0.134 -0.841 1.748", "H -0.836 -1.629 0.077", "H 2.295 0.793 0.317", "H 3.066 0.350 1.576", "H -1.693 0.847 0.053", "H -2.570 1.442 1.192", "H 0.955 0.387 1.853", "H -0.657 0.688 1.730"]}, "run_times": ["search by a learned potential (OrbMol-v2) plus a model of solvation, 2 runs (14 to 19 atoms): 386 to 1,362 s each on 16 vCPUs (AMD EPYC).", "convergence of saddles, with the descents to their ends, by B3LYP-D4 in C-PCM water, in PySCF, 9 runs (19 atoms): 141 to 964 s each on 8 vCPUs (AMD EPYC, Intel Xeon).", "relaxation of the lowest candidates by B3LYP-D4 in C-PCM water, in PySCF, 5 runs (19 atoms): 27 to 289 s each on 8 vCPUs (AMD EPYC, Intel Xeon).", "vibrations by B3LYP-D4 in C-PCM water, in PySCF, 6 runs (19 atoms): 175 to 274 s each on 16 vCPUs (AMD EPYC, Intel Xeon).", "def2-TZVPD single points in PySCF, in four functionals in SMD water, and in ωB97M-V also in C-PCM and a vacuum, 13 runs (2 to 19 atoms): 9 to 326 s each on 4 vCPUs (AMD EPYC, Intel Xeon).", "search by a learned potential (OrbMol-v2) plus a model of solvation, 4 runs (2 to 6 atoms): 9 to 18 s each on 4 vCPUs (AMD EPYC).", "relaxation of the lowest candidates by B3LYP-D4 in C-PCM water, in PySCF, 5 runs (2 to 14 atoms): 16 to 144 s each on 4 vCPUs (AMD EPYC).", "vibrations by B3LYP-D4 in C-PCM water, in PySCF, 5 runs (2 to 14 atoms): 7 to 233 s each on 4 vCPUs (AMD EPYC)."]}